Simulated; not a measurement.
{"formula": "Ta2CoRhSn2", "space_group": "Pm", "property": "Bader charges", "method": {"name": "r²SCAN, with Bader's analysis of the density", "program": "our DFT code", "known_error": "In our tests on over 100 crystals, our DFT code's and VASP's mean charges of an element differed by 0.01 e in the median, and by about 0.3 e at most, in perchlorates, where our DFT code's match a calculation with all the electrons."}, "notes": ["Sites are numbered by element in the order of the structure's list, and are given only where an element's atoms differ by 0.05 e or more.", "A Bader charge is not an oxidation state: in a salt it's usually smaller, and in an alloy it also counts how the atoms share the space.", "Our own script averages the atoms' charges, and gives any maximum of the density on a bond between two like atoms of a non-metal or metalloid to those atoms.", "The values leave out spin–orbit coupling.", "The remaining notes are on the crystal's structure and ground state.", "r²SCAN puts the magnetic metals Cr, Fe and Co too low in energy beside many of their compounds, so one that has been made can seem unstable, most of all where that element is among its competing phases.", "In an intermetallic compound, boride, carbide or silicide of a transition metal, the gap in r²SCAN can be too wide as well as too narrow."], "structure": {"cell": {"a": 7.407, "b": 4.268, "c": 14.169, "beta": 99.88}, "sites": [["Ta", "1a", 0, 0, 0], ["Ta", "1a", 0.2425, 0, 0.7491], ["Ta", "1a", 0.4902, 0, 0.4899], ["Ta", "1a", 0.7513, 0, 0.2491], ["Ta", "1b", 0.2383, 0.5, 0.2479], ["Ta", "1b", 0.4856, 0.5, 0.9959], ["Ta", "1b", 0.7419, 0.5, 0.7458], ["Ta", "1b", 0.9914, 0.5, 0.4894], ["Co", "1a", 0.0569, 0, 0.186], ["Co", "1a", 0.3029, 0, 0.9352], ["Co", "1a", 0.8063, 0, 0.4297], ["Co", "1b", 0.3028, 0.5, 0.4293], ["Rh", "1a", 0.5539, 0, 0.6821], ["Rh", "1b", 0.0544, 0.5, 0.683], ["Rh", "1b", 0.5564, 0.5, 0.1849], ["Rh", "1b", 0.8062, 0.5, 0.9353], ["Sn", "1a", 0.1195, 0, 0.3706], ["Sn", "1a", 0.3615, 0, 0.121], ["Sn", "1a", 0.6101, 0, 0.8736], ["Sn", "1a", 0.8652, 0, 0.6127], ["Sn", "1b", 0.1241, 0.5, 0.874], ["Sn", "1b", 0.3636, 0.5, 0.6129], ["Sn", "1b", 0.6185, 0.5, 0.3742], ["Sn", "1b", 0.8763, 0.5, 0.125]], "relaxed_in": "r²SCAN", "starting_structure": "a calculated one from the Open Quantum Materials Database"}, "values": {"mean_charges_e": {"Ta": 1.28, "Co": -1.08, "Rh": -1.52, "Sn": 0.02}, "charges_of_unlike_sites_e": {"Ta1": 1.28, "Ta2": 1.34, "Ta3": 1.21, "Ta4": 1.3, "Ta5": 1.24, "Ta6": 1.28, "Ta7": 1.41, "Ta8": 1.21, "Sn1": -0.11, "Sn2": 0.02, "Sn3": 0.08, "Sn4": 0.09, "Sn5": 0.01, "Sn6": 0.09, "Sn7": -0.05, "Sn8": 0.02}, "mean_basin_volumes_Å3": {"Ta": 16.0, "Co": 15.8, "Rh": 21.0, "Sn": 20.7}}, "ground_state": {"method": "r²SCAN", "program": "our DFT code", "energy_above_hull_meV_per_atom": 14, "magnetic_order": "none"}, "run_times": {"this_property": ["Our DFT code, r²SCAN single point with Bader charges (24 atoms, 100 k-points): 68 s on 16 vCPUs (AMD EPYC)."]}}